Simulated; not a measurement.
{"formula": "Mg6Ag5Al", "space_group": "Immm", "property": "relaxed structure and formation energy", "method": {"name": "r²SCAN", "program": "dft", "known_error": "On alloys and other crystals with few anions or none in our tests, it missed measured formation enthalpies by 0.05 eV per atom and volumes by 1.5% on average. Its competing phases and elements may have used any of our builds. Put on one zero, their energies agreed within 0.13 meV per atom in nine of ten, but about one magnetic run in fifty ended in another state."}, "notes": ["A learned potential took the relaxation's first steps, and DFT finished it. No distortion of lower symmetry was looked for, except any that an order of spins or orbitals brings, so the crystal may be unstable against one.", "The hull is built from a list of measured and predicted phases of these elements, in the same method. Most of those were relaxed by a learned potential and then loosely by DFT, which in a few left the potential's cell as it was.", "In our tests the cohesive energies of 22 transition metals missed by 0.4 eV per atom on average, and a compound carries its elements' errors in proportion.", "The states at the Fermi level are averaged over about 0.1 eV.", "A label such as Mg1 counts that element's sites, in the structure's order.", "The formation energy is relative to hcp Mg, fcc Ag and fcc Al.", "Our list of phases has no other structure of this formula, so none was compared."], "structure": {"cell": {"a": 4.64, "b": 6.708, "c": 13.995}, "sites": [["Mg", "4g", 0, 0.2418, 0], ["Mg", "8l", 0, 0.2536, 0.3302], ["Ag", "2b", 0, 0.5, 0.5], ["Ag", "4i", 0, 0, 0.1666], ["Ag", "4j", 0.5, 0, 0.3394], ["Al", "2c", 0.5, 0.5, 0]], "relaxed_in": "r²SCAN", "before_relaxation": {"source": "a calculated one from the Alexandria database", "space_group": "Immm", "cell": {"a": 4.721, "b": 6.657, "c": 14.213}, "sites": [["Mg", "4g", 0, 0.2426, 0], ["Mg", "8l", 0, 0.2532, 0.33], ["Ag", "2b", 0, 0.5, 0.5], ["Ag", "4i", 0, 0, 0.1661], ["Ag", "4j", 0.5, 0, 0.3387], ["Al", "2c", 0.5, 0.5, 0]]}}, "values": {"formation_energy_eV_per_atom": -0.168, "energy_above_hull_meV_per_atom": 24, "cohesive_energy_eV_per_atom": 2.52, "band_gap_eV": 0.0, "states_at_fermi_level_per_eV_per_atom": 0.24, "unenhanced_sommerfeld_coefficient_mJ_per_K2_per_mol_of_atoms": 0.57, "density_g_per_cm3": 5.43, "volume_Å3_per_atom": 18.15, "magnetic_order": "none", "dimensions_of_bonding": 3, "is_polar": false, "nearest_neighbours_Å": {"Mg–Ag": 2.83, "Mg–Al": 2.9}, "neighbours": {"Mg1": "6 Ag (2 at 2.83 and 4 at 2.84 Å), 2 Al at 2.90 Å and 5 Mg (1 at 3.24 and 4 at 3.32 Å)", "Mg2": "7 Ag (3 at 2.85, 2 at 2.88 and 2 at 2.89 Å), 1 Al at 2.92 Å and 6 Mg at 3.23 to 3.40 Å", "Ag1": "8 Mg (4 at 2.83 and 4 at 2.89 Å), 4 Ag at 3.29 Å and 2 Al at 3.35 Å", "Ag2": "8 Mg (2 at 2.84 and 6 at 2.85 Å) and 6 Ag (2 at 3.29 and 4 at 3.35 Å)", "Ag3": "8 Mg (2 at 2.84, 4 at 2.88 and 2 at 2.89 Å), 2 Al at 3.23 Å and 4 Ag at 3.35 Å", "Al": "8 Mg (4 at 2.90 and 4 at 2.92 Å) and 6 Ag (4 at 3.23 and 2 at 3.35 Å)"}, "lowest_mixture_of_other_formulas": [{"formula": "MgAg", "space_group": "Pm-3m", "share_of_atoms": 0.5, "formation_energy_eV_per_atom": -0.211, "structure_is_from": "the Materials Project"}, {"formula": "Mg3Ag2Al", "space_group": "Fd-3m", "share_of_atoms": 0.5, "formation_energy_eV_per_atom": -0.174, "structure_is_by_analogy": true}], "energy_above_that_mixture_meV_per_atom": 24}, "notes_on_the_results": {"notes": ["The relaxed crystal is itself among the listed phases, one from Alexandria.", "No lower state came from starting with parallel spins."]}, "run_times": {"relaxation_and_ground_state": ["The learned potential PET-MAD, first guess at the structure, which DFT may not use (12 atoms): 14 s on 4 vCPUs (AMD EPYC).", "r²SCAN single point, 4 runs (12 atoms): from 10 s (144 k-points, light settings) to 18 s (144 k-points, spin-polarised, light settings) on 4 vCPUs (AMD EPYC), summing to 56 s.", "r²SCAN single point (12 atoms, 432 k-points): 9 s on 16 vCPUs (AMD EPYC).", "r²SCAN relaxation (12 atoms, 200 k-points, 5 steps): 12 s on 16 vCPUs (AMD EPYC).", "r²SCAN single point with band energies (12 atoms, 192 k-points, bands at 175 k-points): 11 s on 16 vCPUs (AMD EPYC).", "Together these used 13 vCPU-minutes."]}}